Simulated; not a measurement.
{"formula": "Na3AlBi2", "space_group": "Ibam", "property": "spin–orbit splittings at the band edges", "method": {"name": "r²SCAN with spin–orbit coupling", "program": "dft", "known_error": "In our tests on 11 semiconductors with no atom heavier than tellurium, r²SCAN's split-off energies were typically 5% under the measured ones (in Carrier and Wei, arXiv:cond-mat/0403409), while its gaps are usually too narrow, and its spin splittings have had only one test against measurement (Sakano et al., arXiv:1205.3005)."}, "notes": ["The bands, and so the gap, were made self-consistent with spin–orbit coupling, with no atom moved.", "The crystal has an inversion, which with time reversal keeps every level twofold, so no band's spins are split.", "Coordinates of k are in the reciprocal axes of the conventional cell.", "The remaining notes are on the crystal's structure and ground state.", "The ground state's two gaps alone don't show whether spin–orbit coupling has inverted the bands.", "Without spin–orbit coupling, the gap in r²SCAN+rVV10 of a compound of Pb, Bi or Po can be far wider than the real one, as it is in PbTe and Bi₂Te₃.", "With spin–orbit coupling a gap in r²SCAN+rVV10 is usually too narrow, unless the bands are inverted, so it needn't be nearer the real one than the gap without."], "caution": "Some of these results are doubtful; see the notes after them.", "values": {"r²SCAN_gap_without_the_coupling_eV": 0.72, "r²SCAN_gap_with_the_coupling_eV": 0.21, "valence_top_at": "Γ", "conduction_bottom_at": "near k = (0, 1, 0.17)", "valence_spin_splitting_meV": 0, "valence_spin_splitting_coefficient_α_eV_Å": 0, "conduction_spin_splitting_meV": 0, "conduction_spin_splitting_coefficient_α_eV_Å": 0}, "structure": {"cell": {"a": 6.647, "b": 15.221, "c": 6.872}, "sites": [["Na", "4a", 0, 0, 0.25], ["Na", "8j", 0.2649, 0.3256, 0], ["Al", "4b", 0.5, 0, 0.25], ["Bi", "8j", 0.2088, 0.6155, 0]], "relaxed_in": "r²SCAN+rVV10", "starting_structure": "a calculated one, made by putting other elements into a structure from the Materials Project or the Crystallography Open Database and relaxing it with the learned potential PET-OMat"}, "ground_state": {"method": "r²SCAN+rVV10", "program": "dft", "energy_above_hull_meV_per_atom": 12, "magnetic_order": "none"}, "notes_on_the_results": {"notes": ["In so narrow a gap the coupling may have inverted the bands, which this calculation doesn't check.", "Without the coupling, the valence edge at Γ has three levels within 339 meV. With it, the second pair of levels there lies 206 meV lower than the first, and the third 1.01 eV lower. The closest fit to one threefold level has a split-off energy of 867 meV. That doesn't count as a value, since levels so far apart may be unrelated, and fit by chance.", "Without the coupling, the conduction edge isn't a threefold level that lies clear of the other bands, so it gets no split-off energy.", "The remaining notes are on the crystal's structure and ground state.", "The crystal's relaxation moved far from the starting structure."]}, "run_times": {"this_property": ["r²SCAN single point, 2 runs (12 atoms): 12 s (32 k-points) and 13 s (120 k-points) on 4 vCPUs (Intel Xeon).", "r²SCAN single point with band energies (12 atoms, 64 k-points, bands at 81 k-points): 18 s on 16 vCPUs (Intel Xeon).", "r²SCAN single point with band energies, 2 runs (12 atoms, 64 k-points): 16 s (bands at 10 k-points) and 17 s (bands at 22 k-points) on 4 vCPUs (Intel Xeon).", "r²SCAN+SOC single point with band energies (12 atoms, 48 k-points, with a search for the band edges over many further k-points): 17 s on 16 vCPUs (Intel Xeon).", "Together these used 13 vCPU-minutes."]}}